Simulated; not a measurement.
{"series": "Ions by the loss of X from Fe(O)X2, in the gas", "what_changes": "the ligand X", "about": "These values are gathered from the members' own records, and the series may have further members that aren't given here. A pair of members is compared in the methods that have both. The methods disagree on it if two put it in opposite orders, each by more than any stated margin, and it's otherwise too close to tell if one is within that margin. Signs are counted likewise. A percentage is null where the mean size is within the margin. Agreement between methods doesn't show that they're right.", "quantities": [{"quantity": "the threshold at 0 K of dissociative attachment, with the electron on what is lost, in eV", "methods_and_checks": ["A threshold is the least energy that an electron has to bring for the parts at rest, with no barrier or resonance calculated, and a negative one means that the step gives out energy. Single points in PySCF, in a triple-zeta basis with diffuse functions (quadruple zeta for CCSD(T)), on ωB97X-D3(BJ) structures, with a shared spin–orbit shift and, unless the value is vertical, zero-point energy. A member may never have been made. Each ion has the lowest form that any start reached. Other isomers weren't searched for, and may lie lower. Thresholds of attachment aren't checked against measurements."], "members": [{"member": "e⁻ + FeOF2 → FeOF + F⁻ (X = F)", "note": "The double hybrid lies 1.30 eV outside the other functionals' range for this value. Either side may be wrong, as where one determinant describes a species badly. In the reference determinant of B2GP-PLYP-D3(BJ), FeOF2 is a mixture of spins (⟨S²⟩ is 6.86, against 6.00 for a pure quintet), which makes B2GP-PLYP-D3(BJ) less sure. Its own record has more doubts.", "ωB97M-V": 0.09, "PBE0-D3(BJ)": 0.19, "r²SCAN-D4": 0.76, "B2GP-PLYP-D3(BJ)": -1.21, "CCSD(T)": 0.21}, {"member": "e⁻ + FeOCl2 → FeOCl + Cl⁻ (X = Cl)", "note": "The double hybrid lies 0.82 eV outside the other functionals' range for this value. Either side may be wrong, as where one determinant describes a species badly. In the reference determinant of B2GP-PLYP-D3(BJ), FeOCl2 is a mixture of spins (⟨S²⟩ is 6.64, against 6.00 for a pure quintet), which makes B2GP-PLYP-D3(BJ) less sure. Its own record has more doubts.", "ωB97M-V": -1.4, "PBE0-D3(BJ)": -1.2, "r²SCAN-D4": -0.67, "B2GP-PLYP-D3(BJ)": -2.22, "CCSD(T)": -1.22}, {"member": "e⁻ + FeOBr2 → FeOBr + Br⁻ (X = Br)", "note": "The double hybrid lies 0.76 eV outside the other functionals' range for this value. Either side may be wrong, as where one determinant describes a species badly. In the reference determinant of B2GP-PLYP-D3(BJ), FeOBr2 is a mixture of spins (⟨S²⟩ is 6.63, against 6.00 for a pure quintet), which makes B2GP-PLYP-D3(BJ) less sure.", "ωB97M-V": -1.7, "PBE0-D3(BJ)": -1.47, "r²SCAN-D4": -0.94, "B2GP-PLYP-D3(BJ)": -2.47, "CCSD(T)": -1.53}, {"member": "e⁻ + FeO(OH)2 → FeO(OH) + OH⁻ (X = OH, hydroxo)", "note": "The double hybrid lies 0.93 eV outside the other functionals' range for this value. Either side may be wrong, as where one determinant describes a species badly. In the reference determinant of B2GP-PLYP-D3(BJ), FeO(OH)2 is a mixture of spins (⟨S²⟩ is 6.60, against 6.00 for a pure quintet), which makes B2GP-PLYP-D3(BJ) less sure. Its own record has more doubts.", "ωB97M-V": 1.09, "PBE0-D3(BJ)": 1.24, "r²SCAN-D4": 1.8, "B2GP-PLYP-D3(BJ)": 0.15, "CCSD(T)": 1.17}], "agreement": {"margin": 0.05, "all methods": {"on_each_member's_sign": {"agree": 3, "disagree": 1}, "on_each_pair's_order": {"agree": 6, "disagree": 0}}, "PBE0-D3(BJ) against ωB97M-V": {"on_each_member's_sign": {"agree": 4, "disagree": 0}, "on_each_pair's_order": {"agree": 6, "disagree": 0}, "mean_difference": 0.17, "mean_absolute_difference_as_percent_of_the_mean_size": 15.9, "mean_absolute_difference_in_changes_between_members_as_percent_of_their_mean_size": 4.5}, "r²SCAN-D4 against ωB97M-V": {"on_each_member's_sign": {"agree": 4, "disagree": 0}, "on_each_pair's_order": {"agree": 6, "disagree": 0}, "mean_difference": 0.718, "mean_absolute_difference_as_percent_of_the_mean_size": 67.1, "mean_absolute_difference_in_changes_between_members_as_percent_of_their_mean_size": 2.9}, "B2GP-PLYP-D3(BJ) against ωB97M-V": {"on_each_member's_sign": {"agree": 3, "disagree": 1}, "on_each_pair's_order": {"agree": 6, "disagree": 0}, "mean_difference": -0.958, "mean_absolute_difference_as_percent_of_the_mean_size": 89.5, "mean_absolute_difference_in_changes_between_members_as_percent_of_their_mean_size": 17.3}, "CCSD(T) against ωB97M-V": {"on_each_member's_sign": {"agree": 4, "disagree": 0}, "on_each_pair's_order": {"agree": 6, "disagree": 0}, "mean_difference": 0.137, "mean_absolute_difference_as_percent_of_the_mean_size": 12.9, "mean_absolute_difference_in_changes_between_members_as_percent_of_their_mean_size": 3.5}}}, {"quantity": "the threshold at 0 K of dissociative ionisation, in eV", "methods_and_checks": ["A threshold is the least energy that an electron has to bring for the parts at rest, with no barrier or resonance calculated, and a negative one means that the step gives out energy. Single points in PySCF, in a triple-zeta basis with diffuse functions (quadruple zeta for CCSD(T)), on ωB97X-D3(BJ) structures, with a shared spin–orbit shift and, unless the value is vertical, zero-point energy. A member may never have been made. Each ion has the lowest form that any start reached. Other isomers weren't searched for, and may lie lower. The check that follows covers only the members that are marked as within it. On 16 measured thresholds of dissociative ionisation (of halomethanes, three hydrides and three carbonyls), ωB97M-V is off by a mean of 0.25 eV (2.1%), which passes the limit of 3% that was set beforehand, as do its trends."], "members": [{"member": "e⁻ + FeOF2 → FeOF⁺ + F + 2 e⁻ (X = F)", "note": "The methods disagree on the spin of FeOF⁺: the triplet is lower in B2GP-PLYP-D3(BJ), by up to 0.04 eV. The relaxed FeOF⁺ is taken as the quintet in every method. The methods disagree on the spin of FeOF⁺: the septet is lower in B2GP-PLYP-D3(BJ), by up to 0.09 eV. The relaxed FeOF⁺ is taken as the quintet in every method. Its own record has more doubts.", "ωB97M-V": 14.25, "PBE0-D3(BJ)": 14.17, "r²SCAN-D4": 14.38, "B2GP-PLYP-D3(BJ)": 13.74, "CCSD(T)": 14.32}, {"member": "e⁻ + FeOCl2 → FeOCl⁺ + Cl + 2 e⁻ (X = Cl)", "note": "In the reference determinant of B2GP-PLYP-D3(BJ), FeOCl2 is a mixture of spins (⟨S²⟩ is 6.64, against 6.00 for a pure quintet), which makes B2GP-PLYP-D3(BJ) less sure. In the reference determinant of CCSD(T), FeOCl⁺ is a mixture of spins (⟨S²⟩ is 6.56, against 6.00 for a pure quintet), which makes CCSD(T) and B2GP-PLYP-D3(BJ) less sure.", "ωB97M-V": 12.69, "PBE0-D3(BJ)": 12.69, "r²SCAN-D4": 12.82, "B2GP-PLYP-D3(BJ)": 12.56, "CCSD(T)": 12.68}, {"member": "e⁻ + FeOBr2 → FeOBr⁺ + Br + 2 e⁻ (X = Br)", "note": "In the reference determinant of B2GP-PLYP-D3(BJ), FeOBr2 is a mixture of spins (⟨S²⟩ is 6.63, against 6.00 for a pure quintet), which makes B2GP-PLYP-D3(BJ) less sure. In the reference determinant of CCSD(T), FeOBr⁺ is a mixture of spins (⟨S²⟩ is 6.54, against 6.00 for a pure quintet), which makes CCSD(T) and B2GP-PLYP-D3(BJ) less sure.", "ωB97M-V": 11.82, "PBE0-D3(BJ)": 11.92, "r²SCAN-D4": 12.05, "B2GP-PLYP-D3(BJ)": 11.81, "CCSD(T)": 11.87}, {"member": "e⁻ + FeO(OH)2 → FeO(OH)⁺ + OH + 2 e⁻ (X = OH, hydroxo)", "note": "In the reference determinant of B2GP-PLYP-D3(BJ), FeO(OH)2 is a mixture of spins (⟨S²⟩ is 6.60, against 6.00 for a pure quintet), which makes B2GP-PLYP-D3(BJ) less sure. In the reference determinant of CCSD(T), FeO(OH)⁺ is a mixture of spins (⟨S²⟩ is 6.53, against 6.00 for a pure quintet), which makes CCSD(T) and B2GP-PLYP-D3(BJ) less sure. Its own record has more doubts.", "ωB97M-V": 12.55, "PBE0-D3(BJ)": 12.49, "r²SCAN-D4": 12.6, "B2GP-PLYP-D3(BJ)": 12.47, "CCSD(T)": 12.63}], "agreement": {"margin": 0.05, "all methods": {"on_each_member's_sign": {"agree": 4, "disagree": 0}, "on_each_pair's_order": {"agree": 5, "disagree": 0, "too_close_to_tell": 1}}, "PBE0-D3(BJ) against ωB97M-V": {"on_each_member's_sign": {"agree": 4, "disagree": 0}, "on_each_pair's_order": {"agree": 6, "disagree": 0}, "mean_difference": -0.01, "mean_absolute_difference_as_percent_of_the_mean_size": 0.5, "mean_absolute_difference_in_changes_between_members_as_percent_of_their_mean_size": 8.1}, "r²SCAN-D4 against ωB97M-V": {"on_each_member's_sign": {"agree": 4, "disagree": 0}, "on_each_pair's_order": {"agree": 6, "disagree": 0}, "mean_difference": 0.135, "mean_absolute_difference_as_percent_of_the_mean_size": 1.1, "mean_absolute_difference_in_changes_between_members_as_percent_of_their_mean_size": 7.3}, "B2GP-PLYP-D3(BJ) against ωB97M-V": {"on_each_member's_sign": {"agree": 4, "disagree": 0}, "on_each_pair's_order": {"agree": 6, "disagree": 0}, "mean_difference": -0.182, "mean_absolute_difference_as_percent_of_the_mean_size": 1.4, "mean_absolute_difference_in_changes_between_members_as_percent_of_their_mean_size": 20.9}, "CCSD(T) against ωB97M-V": {"on_each_member's_sign": {"agree": 4, "disagree": 0}, "on_each_pair's_order": {"agree": 5, "disagree": 0, "too_close_to_tell": 1}, "mean_difference": 0.0475, "mean_absolute_difference_as_percent_of_the_mean_size": 0.4, "mean_absolute_difference_in_changes_between_members_as_percent_of_their_mean_size": 3.9}}}, {"quantity": "the threshold at 0 K of dissociative attachment, with the electron on what remains, in eV", "methods_and_checks": ["A threshold is the least energy that an electron has to bring for the parts at rest, with no barrier or resonance calculated, and a negative one means that the step gives out energy. Single points in PySCF, in a triple-zeta basis with diffuse functions (quadruple zeta for CCSD(T)), on ωB97X-D3(BJ) structures, with a shared spin–orbit shift and, unless the value is vertical, zero-point energy. A member may never have been made. Each ion has the lowest form that any start reached. Other isomers weren't searched for, and may lie lower. Thresholds of attachment aren't checked against measurements."], "members": [{"member": "e⁻ + FeOF2 → FeOF⁻ + F (X = F)", "note": "ωB97M-V is 0.46 eV from CCSD(T) for this value, so the main value is unsure. The double hybrid lies 1.00 eV outside the other functionals' range for this value. Either side may be wrong, as where one determinant describes a species badly. Its own record has more doubts.", "ωB97M-V": 0.89, "PBE0-D3(BJ)": 1.09, "r²SCAN-D4": 1.82, "B2GP-PLYP-D3(BJ)": -0.12, "CCSD(T)": 1.35}, {"member": "e⁻ + FeOCl2 → FeOCl⁻ + Cl (X = Cl)", "note": "ωB97M-V is 0.43 eV from CCSD(T) for this value, so the main value is unsure. In the reference determinant of B2GP-PLYP-D3(BJ), FeOCl2 is a mixture of spins (⟨S²⟩ is 6.64, against 6.00 for a pure quintet), which makes B2GP-PLYP-D3(BJ) less sure.", "ωB97M-V": -0.56, "PBE0-D3(BJ)": -0.21, "r²SCAN-D4": 0.45, "B2GP-PLYP-D3(BJ)": -1.15, "CCSD(T)": -0.13}, {"member": "e⁻ + FeOBr2 → FeOBr⁻ + Br (X = Br)", "note": "ωB97M-V is 0.52 eV from CCSD(T) for this value, so the main value is unsure. In the reference determinant of B2GP-PLYP-D3(BJ), FeOBr2 is a mixture of spins (⟨S²⟩ is 6.63, against 6.00 for a pure quintet), which makes B2GP-PLYP-D3(BJ) less sure.", "ωB97M-V": -1.27, "PBE0-D3(BJ)": -0.79, "r²SCAN-D4": -0.12, "B2GP-PLYP-D3(BJ)": -1.71, "CCSD(T)": -0.76}, {"member": "e⁻ + FeO(OH)2 → FeO(OH)⁻ + OH (X = OH, hydroxo)", "note": "ωB97M-V is 0.47 eV from CCSD(T) for this value, so the main value is unsure. The double hybrid lies 0.71 eV outside the other functionals' range for this value. Either side may be wrong, as where one determinant describes a species badly. Its own record has more doubts.", "ωB97M-V": 0.58, "PBE0-D3(BJ)": 0.84, "r²SCAN-D4": 1.48, "B2GP-PLYP-D3(BJ)": -0.13, "CCSD(T)": 1.05}], "agreement": {"margin": 0.05, "all methods": {"on_each_member's_sign": {"agree": 1, "disagree": 3}, "on_each_pair's_order": {"agree": 5, "disagree": 0, "too_close_to_tell": 1}}, "PBE0-D3(BJ) against ωB97M-V": {"on_each_member's_sign": {"agree": 4, "disagree": 0}, "on_each_pair's_order": {"agree": 6, "disagree": 0}, "mean_difference": 0.323, "mean_absolute_difference_as_percent_of_the_mean_size": 39.1, "mean_absolute_difference_in_changes_between_members_as_percent_of_their_mean_size": 12.2}, "r²SCAN-D4 against ωB97M-V": {"on_each_member's_sign": {"agree": 3, "disagree": 1}, "on_each_pair's_order": {"agree": 6, "disagree": 0}, "mean_difference": 0.998, "mean_absolute_difference_as_percent_of_the_mean_size": 120.9, "mean_absolute_difference_in_changes_between_members_as_percent_of_their_mean_size": 10.9}, "B2GP-PLYP-D3(BJ) against ωB97M-V": {"on_each_member's_sign": {"agree": 2, "disagree": 2}, "on_each_pair's_order": {"agree": 5, "disagree": 0, "too_close_to_tell": 1}, "mean_difference": -0.688, "mean_absolute_difference_as_percent_of_the_mean_size": 83.3, "mean_absolute_difference_in_changes_between_members_as_percent_of_their_mean_size": 24.0}, "CCSD(T) against ωB97M-V": {"on_each_member's_sign": {"agree": 4, "disagree": 0}, "on_each_pair's_order": {"agree": 6, "disagree": 0}, "mean_difference": 0.468, "mean_absolute_difference_as_percent_of_the_mean_size": 56.7, "mean_absolute_difference_in_changes_between_members_as_percent_of_their_mean_size": 3.3}}}]}